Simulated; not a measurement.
{"formula": "Sr4BiPO", "space_group": "I4mm", "property": "Pockels effect", "method": {"name": "r²SCAN perturbation theory for χ⁽²⁾, the Raman tensors and the Born charges, and r²SCAN+rVV10 finite displacements for the vibrations at Γ, in a clamped cell at 0 K and at low optical frequency", "program": "The DFT code, with our own scripts for combining those by Veithen, Gonze and Ghosez's formula", "known_error": "In our tests on three crystals whose gaps in r²SCAN are under 1.5 eV, CdSe's r was 0.9 times the measured one, GaAs's 1.4 times, and CuCl's had the wrong sign."}, "notes": ["r is in Voigt's notation, with x, y and z along a, b and c. Symmetry gives the entries that aren't listed, and all change sign in the inverted crystal.", "Each largest value is over all polarisations of the light and directions of the field. The field's sense, which isn't given, is the one that makes r positive, and its parts' signs follow that.", "A field E changes the refractive index n by −n³rE/2.", "If spin–orbit coupling, which this response leaves out, makes the real gap narrower than r²SCAN's is without it, the electrons' response is probably larger.", "Where a cation has a lone pair, as Pb, Bi and Sn can, r²SCAN can greatly overstate the polar distortion, as it did in PbTiO₃ and Sn₂P₂S₆.", "The tests that give the known error had no compound of Bi.", "The remaining notes are on the crystal's structure and ground state.", "Without spin–orbit coupling, the gap in r²SCAN+rVV10 of a compound of Pb, Bi or Po can be far wider than the real one, as it is in PbTe and Bi₂Te₃.", "With spin–orbit coupling a gap in r²SCAN+rVV10 is usually too narrow, so it needn't be nearer the real one than the gap without."], "values": {"largest_r_pm_per_V": 2.02, "largest_n3r_pm_per_V": 40.2, "largest_n3r_over_the_permittivity_along_the_field_pm_per_V": 2.94, "of_the_largest_r": {"light_polarised": "at θ = 90° from z, at any φ", "field": "along c", "electrons_part_pm_per_V": 0.46, "ions_part_pm_per_V": 1.57, "clamped_permittivity_along_the_field": 13.7, "vibrations_that_give_most": [{"frequency_cm-1": 224, "part_pm_per_V": 0.65, "kinetic_energy": "90% on P"}, {"frequency_cm-1": 98, "part_pm_per_V": 0.32, "kinetic_energy": "61% on Sr and 37% on Bi"}, {"frequency_cm-1": 109, "part_pm_per_V": 0.24, "kinetic_energy": "66% on Sr and 28% on Bi"}]}, "r_pm_per_V": {"r13": 2.02, "r33": -1.27, "r51": 1.26}, "electrons_parts_pm_per_V": {"r13": 0.46, "r33": -0.8, "r51": 0.49}, "ions_parts_pm_per_V": {"r13": 1.57, "r33": -0.47, "r51": 0.77}, "refractive_indices_for_light_polarised": {"across c": 2.708, "along c": 2.614}}, "structure": {"cell": {"a": 4.863, "c": 17.161}, "sites": [["Sr", "2a", 0, 0, 0], ["Sr", "2a", 0, 0, 0.3554], ["Sr", "4b", 0, 0.5, 0.1578], ["Bi", "2a", 0, 0, 0.8043], ["P", "2a", 0, 0, 0.5336], ["O", "2a", 0, 0, 0.142]], "relaxed_in": "r²SCAN+rVV10", "starting_structure": "a calculated one from the Alexandria database"}, "ground_state": {"method": "r²SCAN+rVV10", "program": "dft", "energy_above_hull_meV_per_atom": 3, "magnetic_order": "none"}, "notes_on_the_results": {"notes": ["The electrons' response keeps r²SCAN's own gap, which is about 1.5 eV on its k-mesh, though a mesh can miss the band edges. The cell is clamped, as above its acoustic resonances, so the part that a piezoelectric strain adds is left out.", "The product n³r is largest for about the same light and field as r.", "The ratio of n³r to the clamped permittivity along the field is largest for about the same light and field as r."]}, "run_times": {"this_property": ["r²SCAN DFPT Raman tensors and χ⁽²⁾ with their ground state (7 atoms, 5×5×5 k-mesh, 12×12×12 k-mesh for the density and further k-points of its own for the field's response): 6.9 min on 16 vCPUs (AMD EPYC).", "r²SCAN+rVV10 finite-difference Γ-point phonons with their ground state (7 atoms, 147 k-points): 52 s on 16 vCPUs (AMD EPYC).", "r²SCAN DFPT permittivity and Born charges with their ground state (7 atoms, 147 k-points, 1,176-point k-mesh for the density and further k-points of its own for the field's response): 52 s on 16 vCPUs (AMD EPYC).", "Together these used 2.3 vCPU-hours."]}}